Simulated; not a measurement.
{"fragment": "CO", "formula": "CO", "covered_by": "CO*, 6 in the cell, or 6.2 a nm²", "face": "CsCl-type RuSi(110)", "about": "Part of a network of reactions for the thermal atomic layer deposition of RuSi on itself. The slab was cut from the crystal at rev-vdW-DF2's lattice (a = 2.931 Å), and is 6.3 Å thick, with its lowest 50% of atoms held and Ru and Si outermost. In rev-vdW-DF2 it had the lowest surface energy of 8 endings of 5 low-index faces that aren't polar, each in its smallest cell, at chemical potentials midway between those of the film's equilibria with its two neighbouring solids. In rev-vdW-DF2's tests of this slab with Cl, CO and an adatom, a finer k-mesh than the energies' moved an energy of adsorption by up to 0.03 eV (1.5%), a wider cell (where the site was the same) by 0.02 eV (1.1%), and more held layers by 0.04 eV (2.2%), where the percentages are of those energies' mean size. The film is taken to be this form of the crystal, though it may grow in another, or be amorphous.", "method": "Plane-wave PAW DFT in our DFT code. rev-vdW-DF2 made the structures and vibrations, from starts that learned potentials proposed, and r²SCAN+rVV10, optB88-vdW and RPBE are single points on those structures. optB88-vdW is close kin to rev-vdW-DF2, so their agreement shows little. RPBE has no dispersion, so it binds large fragments too weakly, to the slab and to each other. A star marks what is adsorbed. Energies are electronic, with no zero-point energy unless they say so. PET-MAD ran with D3 dispersion. The slab is Ru32Si32, with its lowest 32 atoms held, in a cell of 0.97 nm² by 22.5 Å, with a dipole correction. Its k-mesh is 2×2 shifted for structures and 3×3 for energies, which are extrapolated from a Gaussian smearing of 0.2 eV. Each energy had a search for lower electronic states. rev-vdW-DF2's also tested for a magnet, and the other methods have spin only where it found one. In a bond or a structure the slab's atoms are marked (s) and the layer's (l), and z is from the slab's highest atom under the layer alone. Atoms count as bonded within 1.22 times the sum of their covalent radii plus 0.1 Å, and hollows of different stacking aren't told apart. Wavenumbers are with the slab held still, so by the reduced mass the stretch of a bond to one of its atoms is too low, by up to about half where that atom is much the lighter. The layer is held still too, so the stretch of a heavy atom's bond to one of its light atoms can be several times too low. The layer's copies are spectators, and whatever the equation names is added to them. Every structure has that same count, which stay whole on the slab but are arranged anew, and its energy is taken against the layer alone, as its own search arranged it, which needn't be the lowest way. What is added can squeeze the spectators into the rest of a small cell, which can cost more than on a wide face at this coverage. Only a metal atom that is added, bare or in a complex, may bond to spectators, and not if one of its ligands is their like. Any other bond to one counts as another species, and so as another step. Whether such a layer would form, or last at a process's temperature, isn't tested here.", "the_layer_alone_in_rev-vdW-DF2": {"copies_by_their_bonds": {"C to 1 Ru": 6}}, "known_errors": ["Against 9 binding energies of H, O and small molecules on Ru, Rh and Ir, derived from measurements, the mean absolute error was 0.33 eV (29% of the mean size) in rev-vdW-DF2, 0.49 (43%) in r²SCAN+rVV10, 0.33 (29%) in optB88-vdW and 0.29 (25%) in RPBE. In rev-vdW-DF2, all of them were too strong. RPBE's error is mostly that of NH₃ and two alkanes, which it binds too weakly or not at all. In rev-vdW-DF2, 7 differences between them of over 0.2 eV (0.61 on average) were 25% off, and 100% had the right sign. So rev-vdW-DF2 missed our pass mark (0.2 eV and 25%, with differences under 50% off and 85% right in sign). Trends between faces are barely tested. No measured case had a halogen, a precursor or a large ligand, or was on Mo or a compound.", "That check is of clean faces. Among spectators only two values were checked, water's binding among O on Ru and CO's barrier to burning among O on Rh (with 0.44 of a layer, against the measured 0.5), and the mean absolute error was 0.18 eV (20% of the mean size) in rev-vdW-DF2, 0.33 (37%) in r²SCAN+rVV10, 0.18 (21%) in optB88-vdW and 0.27 (30%) in RPBE. These are too few for a pass.", "A lower arrangement may exist. A fragment that is no step's reactant has seldom had such a start.", "Of 161 random states and tops on covered faces, a search twice as long from another seed found one lower by over 0.1 eV for 29 (18%), by 1.12 eV at most, and only a higher one for 25. It found one for 1 of the 2 that had none.", "In 14 random cases with no spin in the narrower cells, VASP's r²SCAN+rVV10 gave the saddles' heights over their two ends within 0.008 eV of this program's on average (1.0% of their mean size), and 0.04 eV at worst."], "search": "The learned potential PET-MAD relaxed 64 starts, and then 32 changes to the lowest. Another learned potential relaxed the lowest again. DFT relaxed 1 of the proposed structures.", "reaction": "CO(g) → CO*", "its_energy_eV": {"covered": {"rev-vdW-DF2": -1.38, "r²SCAN+rVV10": -1.54, "optB88-vdW": -1.32, "RPBE": -0.75, "range": "0.79 eV, 63% of their mean size (0.22 eV without RPBE)", "signs": "agree"}, "clean": {"rev-vdW-DF2": -1.77, "r²SCAN+rVV10": -1.87, "optB88-vdW": -1.72, "RPBE": -1.4}}, "rise_from_the_clean_face_eV": {"rev-vdW-DF2": 0.39, "r²SCAN+rVV10": 0.33, "optB88-vdW": 0.39, "RPBE": 0.65, "range": "0.32 eV, 73% of their mean size (0.06 eV without RPBE)", "signs": "agree"}, "in_rev-vdW-DF2": {"bonded": "C to 1 Ru", "bonded_on_the_clean_face": "C to 1 Ru", "bonds_to_the_slab_Å": {"C1–Ru(s)": [1.9]}, "own_bonds_Å": {"C1–O2": 1.15}, "bader_charge_e": -0.19, "bader_charges_e": {"C1": 0.9, "O2": -1.09}, "work_function_eV": {"the_layer_alone": 5.67, "with_it": 5.7}, "wavenumbers_cm-1": "56 82 413 417 451 1984", "to_the_nearest_spectators_Å": ["C1–C(l) 3.14", "C1–C(l) 3.97", "C1–C(l) 4.33"], "structure_Å": "C1 0.00 0.00 1.87; O2 -0.15 -0.06 3.02; Ru(s) 0.24 0.06 -0.01; C(l) 1.94 2.47 1.89; C(l) 3.35 -2.13 1.84; C(l) -3.40 2.67 1.84"}, "run_times": ["a search for a fragment's layers with the learned potential PET-MAD (92 atoms): 1,372 s on 16 vCPUs (AMD EPYC).", "anneals by molecular dynamics, and relaxations with a learned potential, and not DFT (76 atoms): 104 s on one shared H100.", "relaxations with a learned potential, and not DFT, 2 runs (76 to 78 atoms): 1 s each on one shared H100.", "rev-vdW-DF2 relaxation of a slab in our DFT code, 6 runs (76 to 78 atoms): 48 to 252 s each on 16 vCPUs (AMD EPYC, Intel Xeon).", "rev-vdW-DF2 single point on a slab in our DFT code, with a search for lower electronic states, 3 runs (76 to 78 atoms): 23 to 378 s each on 16 vCPUs (AMD EPYC, Intel Xeon).", "a search for a fragment's poses with the learned potential PET-MAD (66 atoms): 169 s on 16 vCPUs (AMD EPYC).", "a search for a fragment's poses among spectators with the learned potential PET-MAD (78 atoms): 230 s on 16 vCPUs (Intel Xeon).", "r²SCAN+rVV10 single point on a slab in our DFT code, with a search for lower electronic states, 2 runs (76 to 78 atoms): 113 to 124 s each on 16 vCPUs (AMD EPYC, Intel Xeon).", "optB88-vdW single point on a slab in our DFT code, with a search for lower electronic states, 2 runs (76 to 78 atoms): 38 to 42 s each on 16 vCPUs (AMD EPYC).", "RPBE single point on a slab in our DFT code, with a search for lower electronic states, 2 runs (76 to 78 atoms): 30 to 51 s each on 16 vCPUs (AMD EPYC, Intel Xeon).", "rev-vdW-DF2 force constants of an adsorbate by finite differences in our DFT code (78 atoms): 259 s on 16 vCPUs (Intel Xeon)."]}